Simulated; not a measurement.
{"formula": "C6H6AgClO4", "space_group": "Cmcm", "property": "Bader charges", "method": {"name": "r²SCAN+rVV10, with Bader's analysis of the density", "program": "our DFT code", "known_error": "In our tests on over 100 crystals, our DFT code's and VASP's mean charges of an element differed by 0.01 e in the median, and by about 0.3 e at most, in perchlorates, where our DFT code's match a calculation with all the electrons."}, "notes": ["Sites are numbered by element in the order of the structure's list, and are given only where an element's atoms differ by 0.05 e or more.", "A Bader charge is not an oxidation state: in a salt it's usually smaller, and in an alloy it also counts how the atoms share the space.", "Our own script averages the atoms' charges, and gives any maximum of the density on a bond between two like atoms of a non-metal or metalloid to those atoms.", "The remaining notes are on the crystal's structure and ground state.", "r²SCAN+rVV10 puts Cu's and Ag's filled d levels too high, so such a compound's gap is typically 0.6 to 1.1 eV too narrow, and can close."], "values": {"mean_charges_e": {"Ag": 0.71, "H": 0.1, "C": -0.06, "O": -1.04, "Cl": 3.27}, "charges_of_unlike_sites_e": {"C1": -0.02, "C2": -0.09}, "mean_basin_volumes_Å3": {"Ag": 19.3, "H": 5.5, "C": 9.8, "O": 15.0, "Cl": 5.6}}, "structure": {"cell": {"a": 7.779, "b": 7.714, "c": 11.773}, "sites": [["Ag", "4c", 0, 0.0291, 0.25], ["H", "8e", 0.319, 0, 0], ["H", "16h", 0.1602, 0.2139, 0.6164], ["C", "8e", 0.1798, 0, 0], ["C", "16h", 0.0904, 0.1169, 0.5682], ["O", "8f", 0, 0.3329, 0.15], ["O", "8g", 0.1515, 0.5533, 0.25], ["Cl", "4c", 0, 0.4439, 0.25]], "relaxed_in": "r²SCAN+rVV10", "starting_structure": "a measured one from the Crystallography Open Database"}, "ground_state": {"method": "r²SCAN+rVV10", "program": "our DFT code", "energy_above_hull_meV_per_atom": 669, "magnetic_order": "none"}, "run_times": {"this_property": ["Our DFT code, r²SCAN+rVV10 single point with Bader charges (36 atoms, 100 k-points): 15 s on 16 vCPUs (AMD EPYC)."]}}